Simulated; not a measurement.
{"formula": "CaMg2WN4", "space_group": "Pmn2_1", "property": "orbital make-up of the electronic states", "method": {"name": "r²SCAN, with Löwdin's projections of the states", "program": "our DFT code", "known_error": "In our tests on 61 crystals, our DFT code and VASP agreed within 0.05 eV on a centre and 1 point on a share nine times in ten, but another choice of orbitals often changes a share by 10 to 60% of itself, and typically moves a centre by 0.1 eV, or by 0.3 for an early metal's d and 0.7 for a metal's p."}, "notes": ["Our DFT code projects the states on free atoms' orbitals, made orthogonal by Löwdin's method, and our own script averages over energy, so counts and shares are approximate.", "A shell's centre is the mean energy of the middle 80% of its filled states, over all its element's atoms, and its marks are the means around their 10% and 90% points. Its count includes its share of the bonds, so a formally empty shell has one too.", "What a shell has below the lowest energy that is counted, as in the 2s bands of N, O and F, is left out, so its count can be short.", "Energies are from the valence-band top, and states are counted down to −12 eV. A shell may have gaps between its marks, so its centre is a mean and needn't be a level. Weight in a distant band can pull a mark far out, and the centre too.", "The shares of the highest filled and the lowest empty state are means over any states that are degenerate with them. Those within 0.3 eV can differ, since a flatter band nearby can outweigh that state.", "The rest of the states lies in shells that aren't named, such as most elements' outer s, or in no orbital, as between the atoms. At the lowest empty state it is so large that the named shells are a poor description. Most metals' empty p shells aren't projected on, so their neighbours' counts and shares take in part of that weight.", "The empty d shell of Ca is projected on for the shares, and not for the counts.", "The d shell of Ca is wide enough to take in part of the neighbours' states, so its weight in the filled states can be too high.", "These states are calculated without spin–orbit coupling, which would split W 5d.", "The remaining notes are on the crystal's structure and ground state.", "The gap in r²SCAN is typically 20 to 30% too narrow, by our tests."], "values": {"filled_shells": {"W 5d": {"electrons_per_atom": 3.5, "centre_eV": -3.23, "lower_mark_eV": -4.1, "upper_mark_eV": -2.1}, "N 2p": {"electrons_per_atom": 4.6, "centre_eV": -1.79, "lower_mark_eV": -3.7, "upper_mark_eV": -0.3}}, "shares_within_0.3_eV_of_the_valence_band_top_percent": {"N 2p": 93, "Ca 3d": 3, "W 5d": 1, "the rest": 4}, "shares_within_0.3_eV_of_the_conduction_band_bottom_percent": {"W 5d": 39, "N 2p": 16, "Ca 3d": 16, "the rest": 29}, "shares_of_the_highest_filled_state_percent": {"N 2p": 95, "Ca 3d": 3, "the rest": 2}, "shares_of_the_lowest_empty_state_percent": {"W 5d": 7, "N 2p": 5, "Ca 3d": 4, "the rest": 85}}, "structure": {"cell": {"a": 7.197, "b": 5.845, "c": 5.335}, "sites": [["Ca", "2a", 0, 0.1694, 0], ["Mg", "4b", 0.2469, 0.3308, 0.4832], ["W", "2a", 0, 0.8134, 0.474], ["N", "2a", 0, 0.1323, 0.5401], ["N", "2a", 0, 0.7845, 0.1272], ["N", "4b", 0.2122, 0.6686, 0.5949]], "relaxed_in": "r²SCAN", "starting_structure": "a calculated one from the Alexandria database"}, "ground_state": {"method": "r²SCAN", "program": "our DFT code", "energy_above_hull_meV_per_atom": 1, "magnetic_order": "none"}, "run_times": {"this_property": ["Our DFT code, r²SCAN single point with density of states, 2 runs (16 atoms, 100 k-points, 880-point k-mesh for the density of states): 32 to 34 s each on 16 vCPUs (AMD EPYC).", "Of these, the runs added for the analysis of the shells (methods run: r²SCAN) used 9.1 vCPU-minutes.", "Of these, the runs added for the analysis of the band edges (methods run: r²SCAN) used 8.5 vCPU-minutes.", "A calculation may also rest on runs that weren't added for it."]}}